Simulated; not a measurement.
{"formula": "YAlO3", "space_group": "Imma", "property": "refractive index and optical absorption", "method": {"name": "r²SCAN by independent particles, moved to HSE06's gap, without excitons, local fields, phonons or spin–orbit coupling", "program": "dft", "known_error": "In our tests on 54 crystals with direct gaps over 1.2 eV, it missed the refractive index measured below the gap by 3% on average, while Abbe numbers were about a quarter too high, and absorption near the edge was often only half the measured."}, "notes": ["The onsets share the error of HSE06's gap. In our tests on 19 crystals other than halides to which it gave over 6 eV, HSE06 missed the measured gap, mostly an edge of absorption, by 0.65 eV on average, and was usually too narrow.", "The remaining notes are on the crystal's structure and ground state.", "The gap in r²SCAN is typically 20 to 30% too narrow, by our tests."], "caution": "The crystal's structure or ground state is in some doubt; see the notes after the results.", "values": {"refractive_index_at_long_wavelengths": 1.92, "electronic_permittivity": 3.68, "refractive_index_at_589_nm": 1.94, "refractive_index_at_589_nm_by_polarisation": {"along a": 1.94, "along b": 1.91, "along c": 1.97}, "birefringence_at_long_wavelengths": 0.055, "birefringence_at_589_nm": 0.058, "abbe_number": 57, "onset_of_direct_absorption_at_1_per_μm_eV": 6.67, "onset_above_band_gap_eV": 0.66, "onset_of_direct_absorption_at_10_per_μm_eV": 7.43, "direct_absorption_at_589_nm_per_μm": 0, "efficiency_of_an_ideal_solar_cell_0.5_μm_thick_by_direct_absorption_percent": 0.0}, "measured": ["Measured on YAlO3 (orthorhombic distorted perovskite (Pbnm), Pnma): electronic permittivity 3.677 (single crystal, along a, 300 K, spectroscopic ellipsometry).", "Measured on YAlO3 (orthorhombic distorted perovskite (Pbnm), Pnma): electronic permittivity 3.7 (single crystal, along c, 300 K, spectroscopic ellipsometry).", "Measured on YAlO3 (Pnma): refractive index 1.95 (single crystal, at 370 nm, Ce-activated).", "Measured on YAlO3 (Pnma): refractive index 1.97 (mean index).", "Measured on YAlO3 (Pnma): refractive index 1.95 (298 K, Ce-activated).", "Measured on YAlO3 (orthorhombic, Pnma): refractive index 1.938 (single crystal, at 589 nm, birefringent).", "Measured on YAlO3 (Pnma): refractive index 1.96.", "Measured on YAlO3 (Pnma): size of the birefringence 0.017 (single crystal, at 589 nm)."], "structure": {"cell": {"a": 5.203, "b": 7.416, "c": 5.243}, "sites": [["Y", "4e", 0, 0.25, 0.487], ["Al", "4a", 0, 0, 0], ["O", "4e", 0, 0.25, 0.9121], ["O", "8g", 0.25, 0.0483, 0.25]], "relaxed_in": "r²SCAN", "starting_structure": "a guess, made by putting other elements into another crystal's structure, and relaxing or resizing it with learned potentials"}, "ground_state": {"method": "r²SCAN", "program": "dft", "energy_above_hull_meV_per_atom": 25, "magnetic_order": "none"}, "notes_on_the_results": {"notes": ["Every transition is moved up by 1.06 eV, which makes the least direct gap 6.02 eV, as in HSE06. That is also its band gap.", "The transition across r²SCAN's least direct gap, at Γ, is forbidden or nearly so: its Kane energy 2|p|²/m is under 0.01 eV. The first transition at that point whose mean Kane energy is 1 eV or more lies 0.84 eV higher.", "Direct absorption that is under 1 per μm, but can still matter in a thick piece, begins at the least direct gap of 6.02 eV.", "Some polarisation reaches 1 per μm at 6.60 eV, and at 7.48 eV all of them do, a spread of 0.88 eV. By axis, it is first reached at 6.60 eV along a, 7.48 eV along b and 6.75 eV along c.", "Up to 13 eV, the mean ε₂, smoothed, has a peak of 7.8 at 9.5 eV.", "The remaining notes are on the crystal's structure and ground state.", "The crystal lies 25 meV per atom above another structure of this formula, one from the Materials Project in space group Pnma."]}, "run_times": {"this_property": ["HSE06 single point with band energies (10 atoms, 48 k-points, bands at 3 k-points): 9 s on 16 vCPUs (AMD EPYC).", "r²SCAN single point with independent-particle optics, 2 runs (10 atoms, 192 k-points): 7 s (1 k-point for the optics, 28 empty bands) and 49 s (36 empty bands) on 4 vCPUs (AMD EPYC).", "Together these used 6.1 vCPU-minutes."]}}